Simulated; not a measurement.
{"property": "capture of carriers at a defect's level", "host": "wurtzite GaN", "formula": "GaN", "space_group": "P6_3mc", "defect": "Rh on a site of Ga", "symbol": "Rh_Ga", "level": "(+2/+1)", "series": ["Capture at the levels of Rh_Ga in wurtzite GaN", "Capture at the (+2/+1) level of Rh_Ga in wurtzite GaN, alone and with a neighbouring defect", "Capture at the (+2/+1) level of defects on a site of Ga in wurtzite GaN", "Capture at the (+2/+1) level of Rh on a cation's site, in several hosts"], "method": "Every value is calculated by DFT, and not measured, in our plane-wave PAW DFT code. Each is under its method's name: the screened hybrid HSE06; DD-r²SCAN, which is r²SCAN with a share of 1/ε∞ = 0.184 of unscreened exact exchange; the middle-range hybrid HISS; or plain r²SCAN, whose gap is too narrow. The cell has 156 sites, on r²SCAN's lattice, with one mean-value k-point and smooth cutoffs centred on 480 eV (HSE06 and HISS) and 510 eV (DD-r²SCAN and r²SCAN). Each charge's start came from a search of many sites, shapes and spins in r²SCAN and HSE06. HSE06 relaxed those starts. To find two states that a downhill path joins, one charge's structure is then given the other charge and relaxed. Each method relaxed both states at those spins, and followed each along the line through the minima, with closed shells kept unpolarised. Lower electronic states were searched for at both minima's structures, and not at the other points. The points take a looser SCF tolerance than the default, which moved a test's energy by under 0.2 meV. Where the carrier leaves its orbital on the defect, the difference of the two curves is extended as a straight line. Levels have Kumagai and Oba's correction (Phys. Rev. B 89, 195205), and count from that method's own band edges. The ions beyond the cell are added, as a second vibration that a point charge displaces, to the relaxation energies, Huang–Rhys factors, light, barriers and cross-sections. Cross-sections follow Alkauskas, Yan and Van de Walle (Phys. Rev. B 90, 075202), on each method's anharmonic curves. All take HSE06's electron–phonon coupling with the bands within 26 meV of the edge, uncorrected for the cell's charge, and a point charge's Sommerfeld factor at HSE06's harmonic mean mass. That analysis is by our own code. There is no spin–orbit coupling, dispersion term, vibrational entropy or narrowing of the gap by vibrations.", "lab_check": {"result": "This kind missed most of the marks that were set before it was compared with measurements. Only its levels passed. The figures are HSE06's, mostly for Si, Ge and GaN, and no gate oxide or silicon nitride was checked.", "levels": "Passed in HSE06 and DD-r²SCAN, and missed in the other two. 55 of 57 were found, and missed by 0.13 eV on average (10% of the gap), and by up to 0.67. DD-r²SCAN's missed by 0.13, HISS's by 0.18 and r²SCAN's by 0.28. Differences within a host missed by 0.14 eV, which is 90% of their mean size, though those over 0.2 eV had the right sign in 93% of pairs. The only three in oxides (Ga₂O₃ and ZnO) were all about 0.4 eV too shallow (34 to 71% of their depth). HSE06's gaps of GaN and AlN are 8% too narrow, and the other hybrids' 5 to 16% too wide. Oxides' gaps may be further off.", "relaxation_energies": "Missed. 20 were too large by 0.17 eV on average (53% of the measured mean), as an offset and not a factor, and the other hybrids' were larger still. In GaN about 0.07 eV of that comes from how the measured ones are defined. Changes within a host were good to 28%, and those over 0.1 eV had the right sign in 96% of pairs. Ten phonon energies were 37% too low, largely as they leave out the ions beyond the cell.", "light": "Missed. All 16 energies were too low, by 0.45 eV on average (17%; DD-r²SCAN's missed by 12% and HISS's by 11%) and by up to 1.3 in ZnO, though changes over 0.2 eV within a host all had the right sign. Ten widths in GaN were within 11% on average, but their order was unreliable.", "cross_sections": "Missed badly. 30 of 44 got a value. The 16 that release under three times their relaxation energy were off by a median factor of 10, and by up to 10⁵. The other 14 were off by a median factor of about 6,000, and by up to 10¹⁰ or more, nearly all too low, as were all 7 at attractive centres.", "barriers": "Missed. The cross-sections' own had a value for only 11, which missed by 0.02 eV on average, or as much as their size. Of the 16 classical barriers on the curves, 8 were under 0.1 eV, and the rest were 0.12 to 2.3 eV. So a high barrier or a small cross-section here doesn't show that the real capture is slow."}, "known_error": "A random sample, of 69 levels of 25 defects, was repeated in HSE06 in a cell about twice as large, at one k-point. In gaps over 2 eV the levels moved by 0.3% of the gap on average, the relaxation energies by 1.5% of their mean and the barriers by 5% of theirs. In narrower gaps those were 1.3%, 7% and 27%, the last mostly in a few cases. Cross-sections typically moved under twofold, but at worst by over 10⁵ (in Ge). By the later, fuller set of those repeats, about one in nine distances between the minima, and one in seven Huang–Rhys factors, moved by 10% or more. Searching 26 crossings in all coordinates changed their barriers by about 20% of their mean, and lowered 5 by over 0.1 eV. In a small cell, VASP's HSE06 repeated 172 sums of the two relaxation energies to 0.3% of their mean in the wider gaps, and to 0.5% in the narrower. In one more it ended in another electronic state, and was 55% higher. A barrier that rests on an extended curve is rough. Searching 47 defects again, with three times the random moves, found a state that was over 0.1 eV lower at 5 of their 154 stable charges (3%), all in oxides.", "definitions": "Q is the mass-weighted distance along the straight line from the higher charge's minimum (x = 0) to the lower's (x = 1). A charge's relaxation energy is its energy at the other's structure above its own minimum. Its phonon energy is from the cell's curvature along Q about that minimum, and its Huang–Rhys factor counts the phonons in its relaxation. A barrier on the curves is the least classical energy at which the two states meet, with the carrier at its band's edge. Tunnelling or a crossing off the line can make a real activation energy far lower, and a repulsive centre's field adds to it. Marcus's is (released − λ)²/4λ, for the mean relaxation energy λ, where the two are within twofold. A capture is inverted if it releases more than the final charge's relaxation energy. Light's energies are vertical ones, between the level and that band's edge. They're given where they lie in the gap and both charges keep the carrier on the defect, and don't show that it glows. A width is at half height, for a Gaussian. It takes one vibration along the line for all those in the cell, and so is narrower than they would give wherever soft and stiff ones both take part. A cross-section is for direct capture by many phonons alone, into one final structure, and is the coefficient over √(3kT/m), with the density-of-states mass. It leaves out capture through excited or hydrogen-like states, other vibrations, Auger capture and light, so a real one can be far larger. The carrier is taken to be in its band, though many oxides trap holes by themselves. A host's atom between the sites, with an empty site beside it, has sometimes just swung aside by about 1 Å, with its bonds whole. A small v is a vacancy.", "band_gap_eV": {"HSE06": 3.21, "DD-r²SCAN": 3.69, "HISS": 4.06, "r²SCAN": 2.36}, "level_above_valence_band_eV": {"HSE06": 0.87, "DD-r²SCAN": 1.03, "HISS": 1.0, "r²SCAN": 0.52}, "distance_between_the_minima_u½Å": {"HSE06": 1.54, "DD-r²SCAN": 1.53, "HISS": 1.39, "r²SCAN": 1.49}, "longest_move_of_an_atom_Å": {"HSE06": 0.14, "DD-r²SCAN": 0.14, "HISS": 0.16, "r²SCAN": 0.13}, "part_of_each_relaxation_energy_from_ions_beyond_the_cell_eV": 0.14, "states": [{"charge": 2, "net_spin_μB": 0, "structure_in_HSE06": "One Rh lies on a 4-fold site of Ga, with 4 N at 1.90 to 1.94 Å.", "relaxation_energy_eV": {"HSE06": 0.59, "DD-r²SCAN": 0.6, "HISS": 0.66, "r²SCAN": 0.5}, "phonon_energy_meV": {"HSE06": 40, "DD-r²SCAN": 41, "HISS": 49, "r²SCAN": 37}, "Huang_Rhys_factor": {"HSE06": 13.0, "DD-r²SCAN": 13.0, "HISS": 12.0, "r²SCAN": 11.0}}, {"charge": 1, "net_spin_μB": 1, "structure_in_HSE06": "One Rh lies on a 4-fold site of Ga, with 4 N at 1.95 to 1.99 Å.", "relaxation_energy_eV": {"HSE06": 0.64, "DD-r²SCAN": 0.65, "HISS": 0.72, "r²SCAN": 0.55}, "phonon_energy_meV": {"HSE06": 42, "DD-r²SCAN": 42, "HISS": 49, "r²SCAN": 39}, "Huang_Rhys_factor": {"HSE06": 13.0, "DD-r²SCAN": 14.0, "HISS": 13.0, "r²SCAN": 12.0}}], "electron_capture": {"reaction": "Rh_Ga(+2) + e⁻ → Rh_Ga(+1)", "centre": "attractive", "energy_released_eV": {"HSE06": 2.34, "DD-r²SCAN": 2.66, "HISS": 3.06, "r²SCAN": 1.85}, "barrier_rests_on_an_extended_curve_in": "HSE06, DD-r²SCAN, HISS and r²SCAN", "Marcus's_barrier_eV": {"HSE06": 1.21, "DD-r²SCAN": 1.66, "HISS": 2.04, "r²SCAN": 0.83}, "emitted_light_eV": {"HSE06": 1.7, "DD-r²SCAN": 2.01, "HISS": 2.34, "r²SCAN": 1.3}, "its_width_at_0_K_eV": {"HSE06": 0.44, "DD-r²SCAN": 0.43, "HISS": 0.49, "r²SCAN": 0.4}, "absorbed_light_that_frees_the_carrier_eV": {"HSE06": 2.93, "DD-r²SCAN": 3.25, "HISS": 3.72, "r²SCAN": 2.34}, "doubts_on_the_cross_section": "In HSE06 the capture releases over three times its relaxation energy, where one vibration gives far too little, and other routes usually take over. An attractive centre often captures much faster through its hydrogen-like states.", "direct_multiphonon_cross_section_at_300_K_cm²": {"HSE06": "under 1e-24", "DD-r²SCAN": "under 1e-24", "HISS": "under 1e-24", "r²SCAN": 1.4e-22}, "in_HSE06": {"coupling_eV_per_u½Å": 0.0016, "coupling_taken_at": "Rh_Ga(+1)", "Sommerfeld_factor_at_300_K": 15.0}}, "hole_capture": {"reaction": "Rh_Ga(+1) + h⁺ → Rh_Ga(+2)", "centre": "repulsive", "energy_released_eV": {"HSE06": 0.87, "DD-r²SCAN": 1.03, "HISS": 1.0, "r²SCAN": 0.52}, "barrier_on_the_curves_eV": {"HSE06": 0.04, "DD-r²SCAN": 0.09, "HISS": 0.05, "r²SCAN": 0.0}, "Marcus's_barrier_eV": {"HSE06": 0.03, "DD-r²SCAN": 0.07, "HISS": 0.03, "r²SCAN": 0.0}, "emitted_light_eV": {"HSE06": 0.28, "DD-r²SCAN": 0.44, "HISS": 0.34}, "absorbed_light_that_frees_the_carrier_eV": {"HSE06": 1.51, "DD-r²SCAN": 1.68, "HISS": 1.72, "r²SCAN": 1.07}, "direct_multiphonon_cross_section_at_300_K_cm²": {"HSE06": 2.9e-17, "DD-r²SCAN": 9e-18, "HISS": 1.8e-17, "r²SCAN": 6.3e-17}, "its_range_among_the_hybrids_in_decades": 0.5, "in_HSE06": {"coupling_eV_per_u½Å": 0.036, "coupling_taken_at": "Rh_Ga(+2)", "Sommerfeld_factor_at_300_K": 0.0056, "coefficient_at_300_K_cm³_per_s": 2.9e-10, "cross_section_cm²": {"150 K": 5.2e-18, "450 K": 6.5e-17}, "its_activation_energy_near_300_K_eV": 0.06}}, "agreement_between_methods": {"the_level_lies": {"in the gap's lower half": "HSE06, DD-r²SCAN, HISS and r²SCAN"}, "the_lower_barrier_on_the_curves_is": {"the hole's": "HSE06, DD-r²SCAN, HISS and r²SCAN"}, "the_electron's_capture_is": {"inverted": "HSE06, DD-r²SCAN, HISS and r²SCAN"}, "the_hole's_capture_is": {"inverted": "HSE06, DD-r²SCAN, HISS and r²SCAN"}, "range_of_λ_among_the_hybrids_as_percent_of_its_mean": 12}, "atoms_in_HSE06": {"orbital_that_takes_the_carrier": "By Löwdin's projections at x = 0.5 and one k-point, which can make like atoms differ, it has 42% on Rh1 (mostly d), 20% on N2 (mostly p) and 17% on N1 (mostly p), and 2% on the half of the atoms that is furthest from the defect.", "bonds_and_near_distances_that_change_most_Å_from_+2_to_+1": ["N2–Rh1 1.904 → 1.994", "Ga3–N2 2.025 → 1.936", "N1–Ga2 2.025 → 1.937", "N1–Rh1 1.903 → 1.985", "Ga1–N2 2.034 → 1.984", "Ga4–N2 2.025 → 1.977"], "columns": "atom | place at x = 0, in Å from the defect's middle | move to x = 1, in Å | moments at x = 0 and 1, in μB | Bader charges likewise", "nearest_atoms": ["Rh1 | 0.00 0.00 0.00 | -0.04 -0.03 -0.03 | 0.00 0.57 | 1.24 1.11", "N1 | -1.57 0.90 -0.58 | -0.07 0.11 0.00 | 0.00 0.12 | -1.34 -1.46", "N2 | 0.00 -1.81 -0.58 | 0.05 -0.13 -0.01 | 0.00 0.13 | -1.34 -1.48", "N3 | 1.57 0.90 -0.58 | 0.01 0.01 0.00 | 0.00 0.03 | -1.34 -1.39", "N4 | 0.00 0.00 1.94 | -0.01 -0.01 0.01 | 0.00 0.01 | -1.36 -1.40", "Ga1 | 0.00 -1.85 -2.62 | 0.01 -0.02 0.04 | 0.00 0.00 | 1.69 1.69", "Ga2 | -1.59 2.82 0.07 | -0.02 0.01 -0.01 | 0.00 0.02 | 1.69 1.70", "Ga3 | 1.65 -2.79 0.07 | 0.00 -0.03 -0.01 | 0.00 0.02 | 1.69 1.70", "Ga4 | -1.65 -2.79 0.07 | 0.04 0.00 -0.01 | 0.00 0.00 | 1.69 1.68"]}, "curves_in_HSE06": {"columns": "x | Q in u½Å | the cell's energy in eV above its own minimum, of Rh_Ga(+2) | of Rh_Ga(+1). Brackets mark a point that the curve leaves out, as one charge's electrons are changing their state there or before it, and a dash one that wasn't obtained.", "points": ["-2.29 | -3.53 | 2.604 | –", "-1.69 | -2.61 | 1.405 | –", "-1.12 | -1.73 | 0.607 | –", "-0.55 | -0.85 | 0.145 | (1.026)", "0.00 | 0.00 | 0.000 | 0.496", "0.25 | 0.39 | 0.029 | 0.279", "0.50 | 0.77 | 0.114 | 0.124", "0.75 | 1.16 | 0.254 | 0.031", "1.00 | 1.54 | 0.447 | 0.000", "1.53 | 2.36 | 1.025 | 0.139", "2.11 | 3.25 | 1.893 | 0.597", "2.70 | 4.17 | 3.019 | 1.397", "3.33 | 5.13 | (4.362) | 2.597"]}, "host_crystal": {"primitive_cell_Å": ["3.1839 0.0000 0.0000", "-1.5920 2.7574 0.0000", "0.0000 0.0000 5.1846"], "supercell_matrix": [[3, -1, 1], [-2, -3, 2], [1, -2, -2]], "nearest_image_Å": 12.6, "means_over_directions_in_r²SCAN": {"optical_permittivity": 5.43, "static_permittivity": 9.95, "mean_longitudinal_optical_phonon_meV": 91}, "masses_of_one_band_and_valley_in_HSE06": {"electron": {"density_of_states": 0.2, "harmonic_mean": 0.2}, "hole": {"density_of_states": 1.4, "harmonic_mean": 0.51}}}, "run_times": ["HSE06 relaxation and search for lower electronic states in our DFT code, 3 runs (156 atoms): 20 to 39 s each on one H200.", "HSE06 in our DFT code: both charges' relaxations, the points of both curves, and the searches for lower electronic states (156 atoms): 242 s on one H200.", "HSE06 relaxation of the perfect supercell, and band edges in the primitive cell, in our DFT code (156 atoms): 19 s on one H200.", "HSE06 electron–phonon couplings with the band edges in our DFT code (156 atoms): 118 s on one H200.", "DD-r²SCAN in our DFT code: both charges' relaxations, the points of both curves, and the searches for lower electronic states (156 atoms): 250 s on one H200.", "DD-r²SCAN relaxation of the perfect supercell, and band edges in the primitive cell, in our DFT code (156 atoms): 17 s on one H200.", "HISS in our DFT code: both charges' relaxations, the points of both curves, and the searches for lower electronic states (156 atoms): 289 s on one H200.", "HISS relaxation of the perfect supercell, and band edges in the primitive cell, in our DFT code (156 atoms): 28 s on one H200.", "r²SCAN in our DFT code: both charges' relaxations, the points of both curves, and the searches for lower electronic states (156 atoms): 876 s on 32 vCPUs (AMD EPYC).", "r²SCAN relaxation of the perfect supercell, and band edges in the primitive cell, in our DFT code (156 atoms): 12 s on one H200."]}